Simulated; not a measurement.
{"formula": "Pb5Zr2Ti3O15", "space_group": "Pmm2", "property": "effective masses", "method": {"name": "r²SCAN without spin–orbit coupling or phonons, as the bare bands' conductivity masses, averaged over each edge's carriers at 300 K", "program": "The DFT code and BoltzTraP2 26.3.1", "known_error": "Without spin–orbit coupling, masses in compounds of Tl, Pb, Bi, Po or At can be far off, and in our tests on two lead chalcogenides were about four times the measured ones or more."}, "notes": ["A carrier's mass is the harmonic mean over directions.", "The distance to the next band is the least at one k-point, among the states within 0.1 eV of the edge.", "Spin–orbit coupling on its heavy atoms can change the masses markedly.", "Values are capped at 50 mₑ. A heavier mass is only rough, and the interpolation's noise can make it far too light.", "Coordinates of k are in the reciprocal axes of the conventional cell.", "The remaining notes are on the crystal's structure and ground state.", "The gap in r²SCAN is typically 20 to 30% too narrow, by our tests."], "structure": {"cell": {"a": 3.986, "b": 19.749, "c": 4.356}, "sites": [["Pb", "1a", 0, 0, 0], ["Pb", "2g", 0, 0.2096, -0.0001], ["Pb", "2g", 0, 0.4034, -0.0016], ["Zr", "2h", 0.5, 0.1049, 0.4406], ["Ti", "1d", 0.5, 0.5, 0.447], ["Ti", "2h", 0.5, 0.3066, 0.4475], ["O", "1b", 0, 0.5, 0.3573], ["O", "1c", 0.5, 0, 0.3588], ["O", "1d", 0.5, 0.5, 0.8467], ["O", "2g", 0, 0.1051, 0.3404], ["O", "2g", 0, 0.3064, 0.3561], ["O", "2h", 0.5, 0.1039, 0.89], ["O", "2h", 0.5, 0.2108, 0.3495], ["O", "2h", 0.5, 0.3062, 0.8479], ["O", "2h", 0.5, 0.4034, 0.3455]], "relaxed_in": "r²SCAN", "starting_structure": "a calculated one from the Materials Project"}, "values": {"electron_mass_mₑ": 3.0, "electron_masses_by_direction_mₑ": {"along a": 1.1, "along b": 13, "along c": "over 50"}, "electron_density_of_states_mass_mₑ": 5.4, "effective_density_of_conduction_states_at_300_K_per_cm3": 3.1e+20, "conduction_bottom_at": "zone-boundary point k = (0, 0, 0.5)", "distance_to_the_next_conduction_band_eV": 0.36, "hole_mass_mₑ": 0.62, "hole_masses_by_direction_mₑ": {"along b": 0.45, "along a": 0.57, "along c": 1.1}, "hole_density_of_states_mass_mₑ": 0.79, "effective_density_of_valence_states_at_300_K_per_cm3": 1.8e+19, "valence_top_at": "zone-boundary point k = (0, 0.5, 0)", "distance_to_the_next_valence_band_eV": 0.16}, "ground_state": {"method": "r²SCAN", "program": "dft", "energy_above_hull_meV_per_atom": 27, "magnetic_order": "none"}, "notes_on_the_results": {"notes": ["Electrons, whose edge lies at the zone-boundary point k = (0, 0, 0.5): 1.09 mₑ along a, 12.9 along b and 140 along c, with a harmonic mean of 2.99. Their density-of-states mass, with all bands and valleys, is 5.37 mₑ. At the edge's own wavevector, the next band lies 0.39 eV higher. Among the states within 0.1 eV of the edge, that vertical distance falls to about 0.36 eV."]}, "run_times": {"this_property": ["r²SCAN single point with band energies, 6 runs (25 atoms, 30 k-points): from 17 s (bands at 45 k-points) to 72 s (bands at 320 k-points) on 16 vCPUs (AMD EPYC), summing to 4.7 min.", "BoltzTraP2, band interpolation and Boltzmann transport (25 atoms, 5 bands, 477 irreducible k-points): 16 s on 4 vCPUs (AMD EPYC).", "Together these used 76 vCPU-minutes."]}}